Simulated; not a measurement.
{"material": "amorphous Tm₀.₉Mg₀.₁O₁.₄₅ on 4H-SiC", "family": "amorphous insulators on GaN and silicon carbide", "design": {"channel": "4H-SiC", "host": "Tm", "guest": "Mg", "share": 0.1, "nitrogen": 0}, "what": "one periodic stack of amorphous Tm₀.₉Mg₀.₁O₁.₄₅ and 4H-SiC(0001), with two interfaces", "formula": "Mg4Tm34C120H24O67Si120", "method": "Quenched from the melt with the learned potential PET-MAD, and partly relaxed in r²SCAN (our DFT code) with the channel's inner planes held. The barriers use this stack's line-up, HSE06 edges for the channel, and dielectric-dependent PBE0 edges for the vibrating glass. The channel is two mirrored halves, whose backs are capped with hydrogen and face each other across a gap.", "check_against_measurements": {"summary": "Barriers for holes were compared with 18 photoemission values from three groups, mostly of simple oxides on GaN. A change of insulator within one group's values was 0.63 eV off, against 1.03 eV for predicting no change, but among the metal oxides alone it was hardly better than predicting no change. Barriers for electrons failed the same check (1.6 eV off, no better than no change), and oxynitrides, the interface's own dipole and the other properties are unchecked.", "properties": {"barrier for holes": {"bar": "missed, with an error in a change of 0.63 eV, where 0.5 was allowed and predicting no change gives 1.03", "least_change_taken_as_resolved": "0.65 eV"}}, "failed": {"barrier for electrons": "an error in a change of 1.63 eV, against a bar of 0.50 and 1.60 for predicting no change"}}, "known_limit": "Against 12 measured cases on GaN and SiC, ten of this method's conduction edges were within about 0.8 eV, as often high as low. MgO's was about 3 eV too low, and that of an oxide of Al and Ti 1.5 eV too high. So a change in the barrier for electrons between insulators was no better than predicting none. Where our DFT code holds a lanthanide's 4f shell in the core, it uses pslibrary's PAW files with an added f projector. That projector was set by agreement with VASP, so a repeat in VASP isn't wholly independent.", "caveats": ["The learned potential treated Tm as Lu. DFT has Tm with its 4f shell in the core, so the edges leave out any 4f levels.", "By our own rule, a cell is partly crystallised if its cations' strongest Bragg peak is over half a perfect crystal's. Glassy ones have 0.15 to 0.4 of it, and some lie between.", "The hybrid's gaps of these glasses can miss those of real films by about 2 eV either way. Silica's is 9.9 eV against a measured 8.9 (Afanas'ev and Stesmans, 2000), and MgO's barriers on GaN are 2.3 eV for holes and 0.1 for electrons, against a measured 1.2 and 2.8 (Supardan and colleagues, 2019)."], "quench_ps": 14.1, "partly_crystallised": false, "strongest_bragg_peak_of_the_cations": 0.46, "barriers_ev": {"electrons": 0.193, "holes": 2.427}, "r2scan_gap_at_one_k_point_ev": 2.679, "largest_force_left_ev_angstrom": 0.071, "structure_from_learned_potential": {"lattice_angstrom": [[9.228, 5.328, 0.0], [-9.228, 5.328, 0.0], [0.0, 0.0, 44.285]], "sites_fractional": [["Si", 0.9928, 0.4987, 0.619], ["Si", 0.1626, 0.8387, 0.6187], ["Si", 0.9969, 0.0069, 0.6189], ["Si", 0.1599, 0.3362, 0.6191], ["Si", 0.3352, 0.6681, 0.6196], ["Si", 0.3274, 0.1693, 0.6178], ["Si", 0.4929, 0.4961, 0.6189], ["Si", 0.6636, 0.836, 0.6194], ["Si", 0.4944, 0.9993, 0.6172], ["Si", 0.66, 0.3327, 0.6188], ["Si", 0.8307, 0.6739, 0.619], ["Si", 0.8255, 0.1653, 0.6197], ["C", 0.1639, 0.6677, 0.6064], ["C", 0.3287, 0.0019, 0.6041], ["C", 0.1631, 0.1714, 0.6042], ["C", 0.3291, 0.5002, 0.6047], ["C", 0.4976, 0.834, 0.6043], ["C", 0.4963, 0.3334, 0.604], ["C", 0.6611, 0.6669, 0.6054], ["C", 0.8286, 0.0015, 0.6047], ["C", 0.6624, 0.1677, 0.6044], ["C", 0.8286, 0.5026, 0.6056], ["C", 0.997, 0.8378, 0.6044], ["C", 0.9928, 0.3332, 0.6051], ["Si", 0.1663, 0.6667, 0.5626], ["Si", 0.3323, 0.0003, 0.5617], ["Si", 0.1661, 0.1677, 0.5619], ["Si", 0.3326, 0.4999, 0.5621], ["Si", 0.4997, 0.8331, 0.5618], ["Si", 0.4995, 0.3334, 0.5617], ["Si", 0.6656, 0.6668, 0.5623], ["Si", 0.8324, 0.0002, 0.5621], ["Si", 0.6662, 0.167, 0.5619], ["Si", 0.8325, 0.5005, 0.5623], ["Si", 0.9995, 0.8342, 0.562], ["Si", 0.9986, 0.3331, 0.5622], ["C", 0.1667, 0.5, 0.5479], ["C", 0.3333, 0.8333, 0.5479], ["C", 0.1667, 1.0, 0.5479], ["C", 0.3333, 0.3333, 0.5479], ["C", 0.5, 0.6667, 0.5479], ["C", 0.5, 0.1667, 0.5479], ["C", 0.6667, 0.5, 0.5479], ["C", 0.8333, 0.8333, 0.5479], ["C", 0.6667, 1.0, 0.5479], ["C", 0.8333, 0.3333, 0.5479], ["C", 0.0, 0.6667, 0.5479], ["C", 0.0, 0.1667, 0.5479], ["Si", 0.1667, 0.5, 0.5051], ["Si", 0.3333, 0.8333, 0.5051], ["Si", 0.1667, 1.0, 0.5051], ["Si", 0.3333, 0.3333, 0.5051], ["Si", 0.5, 0.6667, 0.5051], ["Si", 0.5, 0.1667, 0.5051], ["Si", 0.6667, 0.5, 0.5051], ["Si", 0.8333, 0.8333, 0.5051], ["Si", 0.6667, 1.0, 0.5051], ["Si", 0.8333, 0.3333, 0.5051], ["Si", 0.0, 0.6667, 0.5051], ["Si", 0.0, 0.1667, 0.5051], ["C", 0.1667, 0.6667, 0.4909], ["C", 0.3333, 0.0, 0.4909], ["C", 0.1667, 0.1667, 0.4909], ["C", 0.3333, 0.5, 0.4909], ["C", 0.5, 0.8333, 0.4909], ["C", 0.5, 0.3333, 0.4909], ["C", 0.6667, 0.6667, 0.4909], ["C", 0.8333, 0.0, 0.4909], ["C", 0.6667, 0.1667, 0.4909], ["C", 0.8333, 0.5, 0.4909], ["C", 0.0, 0.8333, 0.4909], ["C", 0.0, 0.3333, 0.4909], ["Si", 0.1667, 0.6667, 0.4482], ["Si", 0.3333, 0.0, 0.4482], ["Si", 0.1667, 0.1667, 0.4482], ["Si", 0.3333, 0.5, 0.4482], ["Si", 0.5, 0.8333, 0.4482], ["Si", 0.5, 0.3333, 0.4482], ["Si", 0.6667, 0.6667, 0.4482], ["Si", 0.8333, 0.0, 0.4482], ["Si", 0.6667, 0.1667, 0.4482], ["Si", 0.8333, 0.5, 0.4482], ["Si", 0.0, 0.8333, 0.4482], ["Si", 0.0, 0.3333, 0.4482], ["C", 1.0, 0.5, 0.4342], ["C", 0.1667, 0.8333, 0.4342], ["C", 0.0, 0.0, 0.4342], ["C", 0.1667, 0.3333, 0.4342], ["C", 0.3333, 0.6667, 0.4342], ["C", 0.3333, 0.1667, 0.4342], ["C", 0.5, 0.5, 0.4342], ["C", 0.6667, 0.8333, 0.4342], ["C", 0.5, 1.0, 0.4342], ["C", 0.6667, 0.3333, 0.4342], ["C", 0.8333, 0.6667, 0.4342], ["C", 0.8333, 0.1667, 0.4342], ["Si", 1.0, 0.5, 0.3914], ["Si", 0.1667, 0.8333, 0.3914], ["Si", 0.0, 0.0, 0.3914], ["Si", 0.1667, 0.3333, 0.3914], ["Si", 0.3333, 0.6667, 0.3914], ["Si", 0.3333, 0.1667, 0.3914], ["Si", 0.5, 0.5, 0.3914], ["Si", 0.6667, 0.8333, 0.3914], ["Si", 0.5, 1.0, 0.3914], ["Si", 0.6667, 0.3333, 0.3914], ["Si", 0.8333, 0.6667, 0.3914], ["Si", 0.8333, 0.1667, 0.3914], ["C", 0.1667, 0.6667, 0.3772], ["C", 0.3333, 0.0, 0.3772], ["C", 0.1667, 0.1667, 0.3772], ["C", 0.3333, 0.5, 0.3772], ["C", 0.5, 0.8333, 0.3772], ["C", 0.5, 0.3333, 0.3772], ["C", 0.6667, 0.6667, 0.3772], ["C", 0.8333, 0.0, 0.3772], ["C", 0.6667, 0.1667, 0.3772], ["C", 0.8333, 0.5, 0.3772], ["C", 0.0, 0.8333, 0.3772], ["C", 0.0, 0.3333, 0.3772], ["H", 0.1667, 0.6667, 0.353], ["H", 0.3333, 0.0, 0.353], ["H", 0.1667, 0.1667, 0.353], ["H", 0.3333, 0.5, 0.353], ["H", 0.5, 0.8333, 0.353], ["H", 0.5, 0.3333, 0.353], ["H", 0.6667, 0.6667, 0.353], ["H", 0.8333, 0.0, 0.353], ["H", 0.6667, 0.1667, 0.353], ["H", 0.8333, 0.5, 0.353], ["H", 0.0, 0.8333, 0.353], ["H", 0.0, 0.3333, 0.353], ["Si", 0.0018, 0.4992, 0.0002], ["Si", 0.1649, 0.8311, 1.0], ["Si", 0.0008, 0.9974, 0.9998], ["Si", 0.1716, 0.3284, 0.0001], ["Si", 0.3328, 0.6633, 0.9979], ["Si", 0.3333, 0.1638, 0.0017], ["Si", 0.5029, 0.4956, 0.0002], ["Si", 0.6661, 0.828, 0.9995], ["Si", 0.498, 0.998, 0.0002], ["Si", 0.6686, 0.3324, 0.0001], ["Si", 0.8328, 0.664, 0.0001], ["Si", 0.8352, 0.1658, 0.0001], ["C", 0.1683, 0.6652, 0.0137], ["C", 0.3329, 0.997, 0.0147], ["C", 0.1658, 0.1622, 0.015], ["C", 0.3354, 0.4987, 0.0133], ["C", 0.4999, 0.8307, 0.0131], ["C", 0.5016, 0.3303, 0.0149], ["C", 0.6669, 0.6646, 0.0144], ["C", 0.8327, 0.9971, 0.0133], ["C", 0.6672, 0.1644, 0.0137], ["C", 0.8346, 0.4984, 0.0143], ["C", 0.9989, 0.8313, 0.0142], ["C", 0.003, 0.3316, 0.0136], ["Si", 0.1672, 0.6664, 0.0565], ["Si", 0.3333, 0.9993, 0.0571], ["Si", 0.1662, 0.1658, 0.0572], ["Si", 0.3336, 0.5001, 0.0564], ["Si", 0.4997, 0.8326, 0.0564], ["Si", 0.5004, 0.333, 0.0572], ["Si", 0.6666, 0.6665, 0.0569], ["Si", 0.8331, 0.9993, 0.0566], ["Si", 0.6666, 0.1663, 0.0568], ["Si", 0.8336, 0.4999, 0.0569], ["Si", 0.9998, 0.8331, 0.0568], ["Si", 0.0006, 0.3332, 0.0567], ["C", 0.1667, 0.5, 0.0709], ["C", 0.3333, 0.8333, 0.0709], ["C", 0.1667, 1.0, 0.0709], ["C", 0.3333, 0.3333, 0.0709], ["C", 0.5, 0.6667, 0.0709], ["C", 0.5, 0.1667, 0.0709], ["C", 0.6667, 0.5, 0.0709], ["C", 0.8333, 0.8333, 0.0709], ["C", 0.6667, 1.0, 0.0709], ["C", 0.8333, 0.3333, 0.0709], ["C", 0.0, 0.6667, 0.0709], ["C", 0.0, 0.1667, 0.0709], ["Si", 0.1667, 0.5, 0.1137], ["Si", 0.3333, 0.8333, 0.1137], ["Si", 0.1667, 1.0, 0.1137], ["Si", 0.3333, 0.3333, 0.1137], ["Si", 0.5, 0.6667, 0.1137], ["Si", 0.5, 0.1667, 0.1137], ["Si", 0.6667, 0.5, 0.1137], ["Si", 0.8333, 0.8333, 0.1137], ["Si", 0.6667, 1.0, 0.1137], ["Si", 0.8333, 0.3333, 0.1137], ["Si", 0.0, 0.6667, 0.1137], ["Si", 0.0, 0.1667, 0.1137], ["C", 0.1667, 0.6667, 0.128], ["C", 0.3333, 0.0, 0.128], ["C", 0.1667, 0.1667, 0.128], ["C", 0.3333, 0.5, 0.128], ["C", 0.5, 0.8333, 0.128], ["C", 0.5, 0.3333, 0.128], ["C", 0.6667, 0.6667, 0.128], ["C", 0.8333, 0.0, 0.128], ["C", 0.6667, 0.1667, 0.128], ["C", 0.8333, 0.5, 0.128], ["C", 0.0, 0.8333, 0.128], ["C", 0.0, 0.3333, 0.128], ["Si", 0.1667, 0.6667, 0.1706], ["Si", 0.3333, 0.0, 0.1706], ["Si", 0.1667, 0.1667, 0.1706], ["Si", 0.3333, 0.5, 0.1706], ["Si", 0.5, 0.8333, 0.1706], ["Si", 0.5, 0.3333, 0.1706], ["Si", 0.6667, 0.6667, 0.1706], ["Si", 0.8333, 0.0, 0.1706], ["Si", 0.6667, 0.1667, 0.1706], ["Si", 0.8333, 0.5, 0.1706], ["Si", 0.0, 0.8333, 0.1706], ["Si", 0.0, 0.3333, 0.1706], ["C", 1.0, 0.5, 0.1847], ["C", 0.1667, 0.8333, 0.1847], ["C", 0.0, 0.0, 0.1847], ["C", 0.1667, 0.3333, 0.1847], ["C", 0.3333, 0.6667, 0.1847], ["C", 0.3333, 0.1667, 0.1847], ["C", 0.5, 0.5, 0.1847], ["C", 0.6667, 0.8333, 0.1847], ["C", 0.5, 1.0, 0.1847], ["C", 0.6667, 0.3333, 0.1847], ["C", 0.8333, 0.6667, 0.1847], ["C", 0.8333, 0.1667, 0.1847], ["Si", 1.0, 0.5, 0.2274], ["Si", 0.1667, 0.8333, 0.2274], ["Si", 0.0, 0.0, 0.2274], ["Si", 0.1667, 0.3333, 0.2274], ["Si", 0.3333, 0.6667, 0.2274], ["Si", 0.3333, 0.1667, 0.2274], ["Si", 0.5, 0.5, 0.2274], ["Si", 0.6667, 0.8333, 0.2274], ["Si", 0.5, 1.0, 0.2274], ["Si", 0.6667, 0.3333, 0.2274], ["Si", 0.8333, 0.6667, 0.2274], ["Si", 0.8333, 0.1667, 0.2274], ["C", 0.1667, 0.6667, 0.2417], ["C", 0.3333, 0.0, 0.2417], ["C", 0.1667, 0.1667, 0.2417], ["C", 0.3333, 0.5, 0.2417], ["C", 0.5, 0.8333, 0.2417], ["C", 0.5, 0.3333, 0.2417], ["C", 0.6667, 0.6667, 0.2417], ["C", 0.8333, 0.0, 0.2417], ["C", 0.6667, 0.1667, 0.2417], ["C", 0.8333, 0.5, 0.2417], ["C", 0.0, 0.8333, 0.2417], ["C", 0.0, 0.3333, 0.2417], ["H", 0.1667, 0.6667, 0.2658], ["H", 0.3333, 0.0, 0.2658], ["H", 0.1667, 0.1667, 0.2658], ["H", 0.3333, 0.5, 0.2658], ["H", 0.5, 0.8333, 0.2658], ["H", 0.5, 0.3333, 0.2658], ["H", 0.6667, 0.6667, 0.2658], ["H", 0.8333, 0.0, 0.2658], ["H", 0.6667, 0.1667, 0.2658], ["H", 0.8333, 0.5, 0.2658], ["H", 0.0, 0.8333, 0.2658], ["H", 0.0, 0.3333, 0.2658], ["O", 0.6593, 0.3626, 0.8985], ["Tm", 0.2796, 0.304, 0.6864], ["O", 0.703, 0.0805, 0.8611], ["O", 0.4871, 0.824, 0.9095], ["O", 0.149, 0.3409, 0.6561], ["O", 0.9171, 0.0807, 0.782], ["O", 0.1844, 0.0571, 0.7769], ["Tm", 0.7952, 0.5098, 0.6849], ["O", 0.4906, 0.0007, 0.654], ["O", 0.1766, 0.3141, 0.9633], ["O", 0.5364, 0.802, 0.7185], ["O", 0.9818, 0.747, 0.7786], ["O", 0.6846, 0.5814, 0.7142], ["O", 0.793, 0.5212, 0.8476], ["Tm", 0.1672, 0.6687, 0.6785], ["Tm", 0.1703, 0.1305, 0.9312], ["Tm", 0.6187, 0.8329, 0.8698], ["Tm", 0.8667, 0.8248, 0.9295], ["Tm", 0.9036, 0.7347, 0.8661], ["O", 0.065, 0.523, 0.789], ["O", 0.5127, 0.4896, 0.9637], ["O", 0.6788, 0.6778, 0.8982], ["Tm", 0.9504, 0.0972, 0.8689], ["O", 0.0002, 0.0197, 0.655], ["O", 0.8873, 0.8963, 0.7271], ["Mg", 0.2759, 0.3754, 0.8743], ["O", 0.6671, 0.8223, 0.9612], ["Tm", 0.3295, 0.0197, 0.7448], ["O", 0.469, 0.2413, 0.7615], ["O", 0.8285, 0.6614, 0.9634], ["O", 0.8334, 0.6881, 0.656], ["O", 0.1083, 0.2551, 0.9016], ["O", 0.7878, 0.1125, 0.7213], ["O", 0.6642, 0.7151, 0.7721], ["Tm", 0.6734, 0.2328, 0.7458], ["Tm", 0.5647, 0.6524, 0.6875], ["O", 0.1088, 0.2637, 0.7163], ["O", 0.4027, 0.4881, 0.717], ["Tm", 0.3365, 0.6291, 0.7427], ["O", 0.9937, 0.3042, 0.8473], ["Mg", 0.7426, 0.4592, 0.8054], ["O", 0.5148, 0.1024, 0.7123], ["O", 0.0887, 0.8335, 0.8382], ["O", 0.9951, 0.6901, 0.7074], ["Tm", 0.1576, 0.7487, 0.8011], ["Tm", 0.015, 0.8854, 0.6865], ["O", 0.3805, 0.0474, 0.8242], ["Tm", 0.7103, 0.9319, 0.7537], ["Tm", 0.0586, 0.0925, 0.7435], ["O", 0.1184, 0.1138, 0.8349], ["Tm", 0.9683, 0.2998, 0.8024], ["O", 0.7616, 0.2803, 0.81], ["O", 0.3725, 0.2682, 0.8568], ["O", 0.3576, 0.5041, 0.778], ["O", 0.8006, 0.9732, 0.9053], ["Tm", 0.5367, 0.47, 0.7543], ["O", 0.7578, 0.4804, 0.7617], ["O", 0.4782, 0.4808, 0.6558], ["Mg", 0.4769, 0.1538, 0.6734], ["O", 0.3384, 0.6669, 0.9605], ["Tm", 0.2415, 0.0359, 0.8643], ["O", 0.8378, 0.1673, 0.9624], ["O", 0.0011, 0.9969, 0.9622], ["Tm", 0.9848, 0.9356, 0.8066], ["Tm", 0.5769, 0.0448, 0.8186], ["O", 0.8137, 0.1596, 0.6568], ["O", 0.9219, 0.3898, 0.9043], ["O", 0.6726, 0.336, 0.9631], ["O", 0.3309, 0.1638, 0.9651], ["O", 0.6502, 0.3279, 0.6562], ["Tm", 0.5712, 0.463, 0.8684], ["O", 0.4091, 0.4047, 0.9095], ["O", 0.0475, 0.9744, 0.8941], ["O", 0.5977, 0.035, 0.7712], ["O", 0.8474, 0.3865, 0.7161], ["O", 0.9845, 0.4946, 0.6571], ["Tm", 0.5076, 0.6302, 0.8109], ["O", 0.1593, 0.8433, 0.6559], ["Tm", 0.9628, 0.2983, 0.6918], ["Tm", 0.6329, 0.9907, 0.6866], ["O", 0.4446, 0.5715, 0.858], ["O", 0.659, 0.8392, 0.6566], ["O", 0.3442, 0.6711, 0.6566], ["O", 0.8225, 0.8671, 0.8438], ["O", 0.2014, 0.0562, 0.7126], ["Tm", 0.4834, 0.6165, 0.931], ["O", 0.4943, 0.9967, 0.9625], ["O", 0.3285, 0.1754, 0.6548], ["O", 0.1646, 0.8337, 0.9636], ["O", 0.9996, 0.4936, 0.9631], ["Tm", 0.9917, 0.5677, 0.7461], ["O", 0.147, 0.5436, 0.717], ["O", 0.2676, 0.7941, 0.7586], ["O", 0.3355, 0.0586, 0.9101], ["Mg", 0.8238, 0.7098, 0.748], ["Tm", 0.8044, 0.3203, 0.8646], ["Tm", 0.3521, 0.2221, 0.8075], ["O", 0.5502, 0.4452, 0.8101], ["Tm", 0.8454, 0.5033, 0.9318], ["O", 0.9561, 0.6995, 0.9087], ["Tm", 0.4972, 0.2866, 0.9325], ["Tm", 0.6683, 0.9948, 0.9358], ["O", 0.5181, 0.8267, 0.8254], ["Tm", 0.0198, 0.3321, 0.937], ["Tm", 0.3192, 0.8644, 0.9327]]}, "structure_after_r2scan": {"lattice_angstrom": [[9.228, 5.328, 0.0], [-9.228, 5.328, 0.0], [0.0, 0.0, 44.285]], "sites_fractional": [["Si", 0.9963, 0.4998, 0.6189], ["Si", 0.1646, 0.8387, 0.6183], ["Si", 0.9981, 0.0069, 0.619], ["Si", 0.1623, 0.3366, 0.6186], ["Si", 0.3381, 0.6689, 0.6191], ["Si", 0.3296, 0.1698, 0.6178], ["Si", 0.4951, 0.4979, 0.6184], ["Si", 0.6656, 0.8378, 0.6188], ["Si", 0.4959, 0.9996, 0.6174], ["Si", 0.6617, 0.3331, 0.619], ["Si", 0.8309, 0.6742, 0.6195], ["Si", 0.8281, 0.1665, 0.6194], ["C", 0.166, 0.6683, 0.6061], ["C", 0.3306, 0.0025, 0.6041], ["C", 0.1647, 0.1712, 0.6043], ["C", 0.3308, 0.5006, 0.6044], ["C", 0.4994, 0.8353, 0.604], ["C", 0.4982, 0.3344, 0.6041], ["C", 0.6629, 0.6681, 0.6053], ["C", 0.831, 0.0027, 0.6045], ["C", 0.6638, 0.1682, 0.6046], ["C", 0.8306, 0.5034, 0.6062], ["C", 0.9978, 0.8374, 0.6048], ["C", 0.995, 0.3341, 0.6049], ["Si", 0.1667, 0.6667, 0.5625], ["Si", 0.3328, 0.0005, 0.5617], ["Si", 0.1664, 0.1675, 0.5619], ["Si", 0.3329, 0.4999, 0.562], ["Si", 0.5001, 0.8335, 0.5618], ["Si", 0.4998, 0.3334, 0.5618], ["Si", 0.666, 0.6669, 0.5623], ["Si", 0.8328, 0.0005, 0.5621], ["Si", 0.6663, 0.1669, 0.562], ["Si", 0.8327, 0.5005, 0.5625], ["Si", 0.9994, 0.834, 0.5621], ["Si", 0.999, 0.3331, 0.5621], ["C", 0.1667, 0.5, 0.5479], ["C", 0.3333, 0.8333, 0.5479], ["C", 0.1667, 1.0, 0.5479], ["C", 0.3333, 0.3333, 0.5479], ["C", 0.5, 0.6667, 0.5479], ["C", 0.5, 0.1667, 0.5479], ["C", 0.6667, 0.5, 0.5479], ["C", 0.8333, 0.8333, 0.5479], ["C", 0.6667, 1.0, 0.5479], ["C", 0.8333, 0.3333, 0.5479], ["C", 0.0, 0.6667, 0.5479], ["C", 0.0, 0.1667, 0.5479], ["Si", 0.1667, 0.5, 0.5051], ["Si", 0.3333, 0.8333, 0.5051], ["Si", 0.1667, 1.0, 0.5051], ["Si", 0.3333, 0.3333, 0.5051], ["Si", 0.5, 0.6667, 0.5051], ["Si", 0.5, 0.1667, 0.5051], ["Si", 0.6667, 0.5, 0.5051], ["Si", 0.8333, 0.8333, 0.5051], ["Si", 0.6667, 1.0, 0.5051], ["Si", 0.8333, 0.3333, 0.5051], ["Si", 0.0, 0.6667, 0.5051], ["Si", 0.0, 0.1667, 0.5051], ["C", 0.1667, 0.6667, 0.4909], ["C", 0.3333, 0.0, 0.4909], ["C", 0.1667, 0.1667, 0.4909], ["C", 0.3333, 0.5, 0.4909], ["C", 0.5, 0.8333, 0.4909], ["C", 0.5, 0.3333, 0.4909], ["C", 0.6667, 0.6667, 0.4909], ["C", 0.8333, 0.0, 0.4909], ["C", 0.6667, 0.1667, 0.4909], ["C", 0.8333, 0.5, 0.4909], ["C", 0.0, 0.8333, 0.4909], ["C", 0.0, 0.3333, 0.4909], ["Si", 0.1667, 0.6667, 0.4482], ["Si", 0.3333, 0.0, 0.4482], ["Si", 0.1667, 0.1667, 0.4482], ["Si", 0.3333, 0.5, 0.4482], ["Si", 0.5, 0.8333, 0.4482], ["Si", 0.5, 0.3333, 0.4482], ["Si", 0.6667, 0.6667, 0.4482], ["Si", 0.8333, 0.0, 0.4482], ["Si", 0.6667, 0.1667, 0.4482], ["Si", 0.8333, 0.5, 0.4482], ["Si", 0.0, 0.8333, 0.4482], ["Si", 0.0, 0.3333, 0.4482], ["C", 1.0, 0.5, 0.4342], ["C", 0.1667, 0.8333, 0.4342], ["C", 0.0, 0.0, 0.4342], ["C", 0.1667, 0.3333, 0.4342], ["C", 0.3333, 0.6667, 0.4342], ["C", 0.3333, 0.1667, 0.4342], ["C", 0.5, 0.5, 0.4342], ["C", 0.6667, 0.8333, 0.4342], ["C", 0.5, 1.0, 0.4342], ["C", 0.6667, 0.3333, 0.4342], ["C", 0.8333, 0.6667, 0.4342], ["C", 0.8333, 0.1667, 0.4342], ["Si", 1.0, 0.5, 0.3914], ["Si", 0.1667, 0.8333, 0.3914], ["Si", 0.0, 0.0, 0.3914], ["Si", 0.1667, 0.3333, 0.3914], ["Si", 0.3333, 0.6667, 0.3914], ["Si", 0.3333, 0.1667, 0.3914], ["Si", 0.5, 0.5, 0.3914], ["Si", 0.6667, 0.8333, 0.3914], ["Si", 0.5, 1.0, 0.3914], ["Si", 0.6667, 0.3333, 0.3914], ["Si", 0.8333, 0.6667, 0.3914], ["Si", 0.8333, 0.1667, 0.3914], ["C", 0.1667, 0.6667, 0.3772], ["C", 0.3333, 0.0, 0.3772], ["C", 0.1667, 0.1667, 0.3772], ["C", 0.3333, 0.5, 0.3772], ["C", 0.5, 0.8333, 0.3772], ["C", 0.5, 0.3333, 0.3772], ["C", 0.6667, 0.6667, 0.3772], ["C", 0.8333, 0.0, 0.3772], ["C", 0.6667, 0.1667, 0.3772], ["C", 0.8333, 0.5, 0.3772], ["C", 0.0, 0.8333, 0.3772], ["C", 0.0, 0.3333, 0.3772], ["H", 0.1667, 0.6667, 0.353], ["H", 0.3333, 0.0, 0.353], ["H", 0.1667, 0.1667, 0.353], ["H", 0.3333, 0.5, 0.353], ["H", 0.5, 0.8333, 0.353], ["H", 0.5, 0.3333, 0.353], ["H", 0.6667, 0.6667, 0.353], ["H", 0.8333, 0.0, 0.353], ["H", 0.6667, 0.1667, 0.353], ["H", 0.8333, 0.5, 0.353], ["H", 0.0, 0.8333, 0.353], ["H", 0.0, 0.3333, 0.353], ["Si", 0.0036, 0.4984, 0.0004], ["Si", 0.166, 0.8312, 0.0001], ["Si", 0.0019, 0.9975, 0.9999], ["Si", 0.1737, 0.3286, 0.0002], ["Si", 0.3341, 0.6635, 0.9979], ["Si", 0.3349, 0.1638, 0.0019], ["Si", 0.5043, 0.4951, 0.0004], ["Si", 0.6676, 0.8273, 0.9997], ["Si", 0.4991, 0.998, 0.0002], ["Si", 0.6703, 0.3325, 0.0004], ["Si", 0.8343, 0.6636, 0.0003], ["Si", 0.8358, 0.1654, 0.0003], ["C", 0.1694, 0.6651, 0.0137], ["C", 0.3341, 0.9968, 0.0148], ["C", 0.1673, 0.1621, 0.015], ["C", 0.3368, 0.4989, 0.0133], ["C", 0.5014, 0.8308, 0.013], ["C", 0.5029, 0.3302, 0.015], ["C", 0.6681, 0.6641, 0.0144], ["C", 0.8337, 0.997, 0.0133], ["C", 0.6681, 0.1642, 0.0137], ["C", 0.8365, 0.4984, 0.0144], ["C", 1.0, 0.8313, 0.0143], ["C", 0.0042, 0.3309, 0.0137], ["Si", 0.1674, 0.6664, 0.0565], ["Si", 0.3335, 0.9993, 0.057], ["Si", 0.1664, 0.1656, 0.0572], ["Si", 0.3338, 0.5002, 0.0564], ["Si", 0.4999, 0.8325, 0.0563], ["Si", 0.5007, 0.333, 0.0571], ["Si", 0.6668, 0.6664, 0.0569], ["Si", 0.8332, 0.9992, 0.0565], ["Si", 0.6666, 0.1661, 0.0567], ["Si", 0.8339, 0.4999, 0.0569], ["Si", 1.0, 0.8331, 0.0568], ["Si", 0.0008, 0.3329, 0.0566], ["C", 0.1667, 0.5, 0.0709], ["C", 0.3333, 0.8333, 0.0709], ["C", 0.1667, 1.0, 0.0709], ["C", 0.3333, 0.3333, 0.0709], ["C", 0.5, 0.6667, 0.0709], ["C", 0.5, 0.1667, 0.0709], ["C", 0.6667, 0.5, 0.0709], ["C", 0.8333, 0.8333, 0.0709], ["C", 0.6667, 1.0, 0.0709], ["C", 0.8333, 0.3333, 0.0709], ["C", 0.0, 0.6667, 0.0709], ["C", 0.0, 0.1667, 0.0709], ["Si", 0.1667, 0.5, 0.1137], ["Si", 0.3333, 0.8333, 0.1137], ["Si", 0.1667, 1.0, 0.1137], ["Si", 0.3333, 0.3333, 0.1137], ["Si", 0.5, 0.6667, 0.1137], ["Si", 0.5, 0.1667, 0.1137], ["Si", 0.6667, 0.5, 0.1137], ["Si", 0.8333, 0.8333, 0.1137], ["Si", 0.6667, 1.0, 0.1137], ["Si", 0.8333, 0.3333, 0.1137], ["Si", 0.0, 0.6667, 0.1137], ["Si", 0.0, 0.1667, 0.1137], ["C", 0.1667, 0.6667, 0.128], ["C", 0.3333, 0.0, 0.128], ["C", 0.1667, 0.1667, 0.128], ["C", 0.3333, 0.5, 0.128], ["C", 0.5, 0.8333, 0.128], ["C", 0.5, 0.3333, 0.128], ["C", 0.6667, 0.6667, 0.128], ["C", 0.8333, 0.0, 0.128], ["C", 0.6667, 0.1667, 0.128], ["C", 0.8333, 0.5, 0.128], ["C", 0.0, 0.8333, 0.128], ["C", 0.0, 0.3333, 0.128], ["Si", 0.1667, 0.6667, 0.1706], ["Si", 0.3333, 0.0, 0.1706], ["Si", 0.1667, 0.1667, 0.1706], ["Si", 0.3333, 0.5, 0.1706], ["Si", 0.5, 0.8333, 0.1706], ["Si", 0.5, 0.3333, 0.1706], ["Si", 0.6667, 0.6667, 0.1706], ["Si", 0.8333, 0.0, 0.1706], ["Si", 0.6667, 0.1667, 0.1706], ["Si", 0.8333, 0.5, 0.1706], ["Si", 0.0, 0.8333, 0.1706], ["Si", 0.0, 0.3333, 0.1706], ["C", 1.0, 0.5, 0.1847], ["C", 0.1667, 0.8333, 0.1847], ["C", 0.0, 0.0, 0.1847], ["C", 0.1667, 0.3333, 0.1847], ["C", 0.3333, 0.6667, 0.1847], ["C", 0.3333, 0.1667, 0.1847], ["C", 0.5, 0.5, 0.1847], ["C", 0.6667, 0.8333, 0.1847], ["C", 0.5, 1.0, 0.1847], ["C", 0.6667, 0.3333, 0.1847], ["C", 0.8333, 0.6667, 0.1847], ["C", 0.8333, 0.1667, 0.1847], ["Si", 1.0, 0.5, 0.2274], ["Si", 0.1667, 0.8333, 0.2274], ["Si", 0.0, 0.0, 0.2274], ["Si", 0.1667, 0.3333, 0.2274], ["Si", 0.3333, 0.6667, 0.2274], ["Si", 0.3333, 0.1667, 0.2274], ["Si", 0.5, 0.5, 0.2274], ["Si", 0.6667, 0.8333, 0.2274], ["Si", 0.5, 1.0, 0.2274], ["Si", 0.6667, 0.3333, 0.2274], ["Si", 0.8333, 0.6667, 0.2274], ["Si", 0.8333, 0.1667, 0.2274], ["C", 0.1667, 0.6667, 0.2417], ["C", 0.3333, 0.0, 0.2417], ["C", 0.1667, 0.1667, 0.2417], ["C", 0.3333, 0.5, 0.2417], ["C", 0.5, 0.8333, 0.2417], ["C", 0.5, 0.3333, 0.2417], ["C", 0.6667, 0.6667, 0.2417], ["C", 0.8333, 0.0, 0.2417], ["C", 0.6667, 0.1667, 0.2417], ["C", 0.8333, 0.5, 0.2417], ["C", 0.0, 0.8333, 0.2417], ["C", 0.0, 0.3333, 0.2417], ["H", 0.1667, 0.6667, 0.2658], ["H", 0.3333, 0.0, 0.2658], ["H", 0.1667, 0.1667, 0.2658], ["H", 0.3333, 0.5, 0.2658], ["H", 0.5, 0.8333, 0.2658], ["H", 0.5, 0.3333, 0.2658], ["H", 0.6667, 0.6667, 0.2658], ["H", 0.8333, 0.0, 0.2658], ["H", 0.6667, 0.1667, 0.2658], ["H", 0.8333, 0.5, 0.2658], ["H", 0.0, 0.8333, 0.2658], ["H", 0.0, 0.3333, 0.2658], ["O", 0.6683, 0.359, 0.899], ["Tm", 0.2977, 0.3191, 0.6848], ["O", 0.7203, 0.0842, 0.8606], ["O", 0.4901, 0.8213, 0.9091], ["O", 0.1544, 0.342, 0.6557], ["O", 0.9342, 0.0834, 0.7817], ["O", 0.2024, 0.0635, 0.7768], ["Tm", 0.8113, 0.5076, 0.6844], ["O", 0.4924, 0.9998, 0.6543], ["O", 0.1812, 0.3152, 0.9634], ["O", 0.5575, 0.8053, 0.7176], ["O", 0.0065, 0.755, 0.7786], ["O", 0.7039, 0.5786, 0.7148], ["O", 0.8062, 0.5203, 0.8485], ["Tm", 0.1788, 0.673, 0.6784], ["Tm", 0.1744, 0.1263, 0.9314], ["Tm", 0.6245, 0.8282, 0.8702], ["Tm", 0.8697, 0.8229, 0.9298], ["Tm", 0.9187, 0.7378, 0.8664], ["O", 0.0862, 0.5299, 0.7904], ["O", 0.5146, 0.4885, 0.9638], ["O", 0.684, 0.6767, 0.8986], ["Tm", 0.9571, 0.0939, 0.8688], ["O", 0.0008, 0.0176, 0.6553], ["O", 0.903, 0.8997, 0.727], ["Mg", 0.2806, 0.3742, 0.8737], ["O", 0.6693, 0.8204, 0.9613], ["Tm", 0.3471, 0.0229, 0.7452], ["O", 0.4906, 0.2453, 0.7624], ["O", 0.8316, 0.6606, 0.9636], ["O", 0.8285, 0.6856, 0.657], ["O", 0.1135, 0.2509, 0.9017], ["O", 0.8055, 0.1152, 0.7206], ["O", 0.6846, 0.7185, 0.7719], ["Tm", 0.6924, 0.2371, 0.7467], ["Tm", 0.5971, 0.6599, 0.6866], ["O", 0.1283, 0.2711, 0.7158], ["O", 0.4277, 0.4966, 0.7164], ["Tm", 0.3575, 0.631, 0.7413], ["O", 0.0132, 0.3089, 0.848], ["Mg", 0.7607, 0.4623, 0.806], ["O", 0.5323, 0.1089, 0.7125], ["O", 0.1051, 0.8354, 0.8386], ["O", 0.0092, 0.6945, 0.708], ["Tm", 0.1838, 0.7579, 0.8017], ["Tm", 0.0294, 0.8904, 0.6863], ["O", 0.3936, 0.0483, 0.8233], ["Tm", 0.7292, 0.9346, 0.7527], ["Tm", 0.0775, 0.0989, 0.7429], ["O", 0.1286, 0.1124, 0.835], ["Tm", 0.9892, 0.3048, 0.8029], ["O", 0.7808, 0.2832, 0.8095], ["O", 0.3835, 0.2698, 0.8563], ["O", 0.3769, 0.5062, 0.7774], ["O", 0.8048, 0.9709, 0.9053], ["Tm", 0.5586, 0.4747, 0.7542], ["O", 0.7793, 0.4861, 0.7626], ["O", 0.4845, 0.4867, 0.6555], ["Mg", 0.4802, 0.1536, 0.674], ["O", 0.3398, 0.6675, 0.9604], ["Tm", 0.254, 0.0385, 0.8643], ["O", 0.8374, 0.1656, 0.9626], ["O", 0.0023, 0.9975, 0.9623], ["Tm", 0.9987, 0.9359, 0.8061], ["Tm", 0.5928, 0.0474, 0.8184], ["O", 0.8196, 0.1638, 0.6566], ["O", 0.9428, 0.4039, 0.9041], ["O", 0.6766, 0.337, 0.9633], ["O", 0.3347, 0.1644, 0.9653], ["O", 0.6538, 0.3287, 0.6565], ["Tm", 0.5815, 0.4637, 0.8686], ["O", 0.4154, 0.4051, 0.909], ["O", 0.0533, 0.9711, 0.8935], ["O", 0.6142, 0.0354, 0.7709], ["O", 0.8662, 0.3906, 0.7169], ["O", 0.9929, 0.4974, 0.6572], ["Tm", 0.526, 0.6347, 0.8105], ["O", 0.1625, 0.842, 0.6555], ["Tm", 0.9761, 0.299, 0.6913], ["Tm", 0.6441, 0.9963, 0.6859], ["O", 0.4571, 0.5746, 0.8575], ["O", 0.6642, 0.8434, 0.6559], ["O", 0.3493, 0.6715, 0.6559], ["O", 0.8301, 0.8625, 0.8433], ["O", 0.218, 0.0553, 0.7126], ["Tm", 0.4861, 0.6144, 0.9313], ["O", 0.4953, 0.9957, 0.9623], ["O", 0.3324, 0.1764, 0.6549], ["O", 0.1668, 0.8352, 0.9637], ["O", 0.0036, 0.4902, 0.9633], ["Tm", 0.0143, 0.5742, 0.7466], ["O", 0.1645, 0.5469, 0.7167], ["O", 0.2829, 0.7949, 0.7576], ["O", 0.3412, 0.0599, 0.9105], ["Mg", 0.8462, 0.7123, 0.7475], ["Tm", 0.8209, 0.326, 0.8653], ["Tm", 0.3683, 0.2268, 0.8074], ["O", 0.5682, 0.4496, 0.811], ["Tm", 0.8521, 0.5035, 0.9325], ["O", 0.9636, 0.7002, 0.9095], ["Tm", 0.5018, 0.2865, 0.933], ["Tm", 0.6703, 0.9923, 0.936], ["O", 0.5248, 0.8268, 0.8255], ["Tm", 0.0221, 0.3262, 0.9373], ["Tm", 0.3194, 0.8588, 0.9331]]}, "definitions": "The barrier for holes is the channel's valence edge less the insulator's, and that for electrons is the insulator's conduction edge less the channel's. By our own rule, the glass's valence edge passes over one filled level for every 20 anions, which in oxides usually puts it 0.2 to 0.7 eV under the highest, and with nitrogen can put it further. Its conduction edge passes over up to as many empty levels that are spread over fewer than ten atoms.", "run_times": ["r²SCAN and HSE06 on the channel's crystal in our DFT code (8 atoms): 8 s on 16 vCPUs (Intel Xeon).", "melt, quench and vibrations of the glass with PET-MAD, 6 runs (98 atoms): 1,657 to 2,097 s each on 4 vCPUs (AMD EPYC).", "r²SCAN relaxation of the glass in our DFT code, 6 runs (98 atoms): 132 to 425 s each on 16 vCPUs (AMD EPYC, Intel Xeon).", "levels of the glass in our DFT code, once with HSE06 and twice with dielectric-dependent PBE0, 6 runs (98 atoms): 225 to 449 s each on 16 vCPUs (AMD EPYC, Intel Xeon).", "melt and quench of the insulator on the channel with PET-MAD, 10 runs (273 atoms): 746 to 1,688 s each on 16 vCPUs (AMD EPYC, Intel Xeon).", "r²SCAN relaxation of the stack in our DFT code, 10 runs (369 atoms): 211 to 372 s each on 16 vCPUs (AMD EPYC, Intel Xeon)."]}